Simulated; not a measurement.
{"formula": "MgGa4O7", "space_group": "C2/c", "property": "point defect", "of": {"defect": "Cl on O's site", "site": ["O", "8f", 0.1014, 0.2414, 0.6141]}, "method": {"name": "r²SCAN supercell at one k-point, searched from several starting structures in PBEsol, corrected for its size, and set against HSE06's band edges", "program": "VASP 6.6.1, with our DFT code for the band edges and the permittivity, and pydefect 0.10.1 for the correction"}, "notes": ["The remaining notes are on the crystal's structure and ground state.", "The gap in r²SCAN is typically 20 to 30% too narrow, by our tests."], "caution": "Some of these results are doubtful; see the notes after them.", "structure": {"cell": {"a": 12.581, "b": 8.856, "c": 5.471, "beta": 104.97}, "sites": [["Mg", "4e", 0, 0.2194, 0.25], ["Ga", "8f", 0.1212, 0.4359, 0.7133], ["Ga", "8f", 0.1465, 0.0836, 0.8319], ["O", "4e", 0, 0.4541, 0.25], ["O", "8f", 0.1014, 0.2414, 0.6141], ["O", "8f", 0.1053, 0.0849, 0.1302], ["O", "8f", 0.1994, 0.4364, 0.0553]], "relaxed_in": "r²SCAN", "starting_structure": "a guess, made by putting other elements into another crystal's structure, and relaxing or resizing it with learned potentials"}, "values": {"host_band_gap_eV": 4.5, "stable_charges": [1, -1], "transition_levels": [{"charges": "+1/-1", "above_valence_band_eV": 4.12, "below_conduction_band_eV": 0.38}], "formation_energy_with_fermi_level_at_valence_band_top_eV": {"+1": -2.13, "-1": 6.11}, "formation_energy_with_fermi_level_in_mid_gap_eV": 0.12, "growth_for_these_energies": {"favours_the_defect": "most", "chemical_potentials_from_elements_at_0_K_eV": {"Cl": -1.77, "O": -3.36}, "in_equilibrium_with": ["the phases into which the crystal would decompose, in its place", "solid MgGa₂O₄ from OQMD", "solid MgCl₂ from the Materials Project", "solid GaO from our own calculations"]}}, "ground_state": {"method": "r²SCAN", "program": "our DFT code", "energy_above_hull_meV_per_atom": 41, "magnetic_order": "none"}, "notes_on_the_results": {"notes": ["Charges from +1 to −1 were calculated, in a supercell of 96 atoms whose images lie 10.4 Å apart. There, at one mean-value k-point, away from Γ, VASP relaxed 13 defect structures with PBEsol, and then, with r²SCAN, the best at each charge that the defect held. A relaxation stops, often at its first step in the second functional, once it is predicted to gain under 4 meV more in the first or 8 meV in the second, and that gain is counted. One that runs out of steps may have up to 50 meV left. The size correction (after Kumagai and Oba) uses a static permittivity of 6 to 26 by axis. Of three sites it is on the one that is lowest at a charge of +1, by 0.25 and 0.31 eV in PBEsol. Its other charges were started only there, and on another site its levels may differ. Of the four sites that O has, only three were calculated.", "Aligned by the mean electrostatic potential, HSE06's valence-band top lies 0.81 eV below r²SCAN's, and its conduction-band bottom 0.37 eV above r²SCAN's, whose gap is 3.33 eV with the supercell's settings. Unless it is said below, a deep level stays put while those edges move, so its depth changes by that edge's shift.", "The level (+1/−1) takes more than one electron at once (negative U), and there the charge 0 lies 0.33 eV higher with its electron self-trapped (and its self-interaction taken out).", "At a charge of +1, it has 2 Ga at 2.25 to 2.32 Å and 1 Mg at 2.59 Å, where O had 2 Ga at 1.80 to 1.83 Å and 1 Mg at 2.08 Å, and lies 0.7 Å off the site. At a charge of −1, it has 4 Ga at 2.47 to 2.89 Å and 5 O at 2.76 to 3.00 Å, where O had 2 Ga at 1.80 to 1.83 Å, 1 Mg at 2.08 Å and 2 O at 3.00 to 3.16 Å (of which 1 Mg is now 3.28 Å away), and lies 2.2 Å off the site, and one O atom has moved 0.7 Å away from the defect's site.", "These energies put the crystal 41 meV per atom above its competing phases of other formulas, so it is taken as level with them, which narrows the chemical potentials' range or fixes them.", "At a charge of −1 the extra electrons spread widely from each of the search's usual starting structures that settled in PBEsol, whose conduction band lies too low. So four distorted starting structures were relaxed again at a k-point where that band lies 0.85 eV higher. The lowest structure that kept those electrons localised was relaxed in r²SCAN at the usual k-point, and kept them there too.", "These further numbers aren't settled. The distortion that traps the electron costs 1.79 eV, so that its light would peak at 2.66 eV.", "With the Fermi level at the valence-band top, the formation energy is 2.31 eV at a charge of 0. By these runs that charge is never stable.", "Cl₂ and O₂ are taken as no richer than at 1000 K and 1 bar, and all else is at 0 K. With the Fermi level less than 2.13 eV above the valence-band top its energy is below zero, so it would form until it had pushed the Fermi level back.", "At a charge of −1 it has moved so far that it is really an interstitial beside a vacancy. Only the nearest neighbours are listed, so longer bonds may be left out. HSE06 often makes so wide a gap too narrow, by a few tenths of an eV or, in the widest, by over 2 eV, so levels may lie further from one edge or both than is given, and one just inside the true gap may be missed. The edges' error also passes into the formation energies of charged states, and of those with a shallow or localised carrier."], "on_the_method": {"known_error": "Twenty donors' levels were 0.15 eV from measured ones on average, but the seven deeper than 0.1 eV were 0.4 off and the worst 1.4; formation energies were 0.5 eV off for Schottky and Frenkel pairs, nearly all in halides, and a like calculation of neutral oxygen vacancies was 0.8 eV off."}}, "run_times": {"this_property": ["Our DFT code, r²SCAN single point (24 atoms, 36 k-points): 10 s on 4 vCPUs (Intel Xeon).", "Our DFT code, HSE06 single point with band energies (24 atoms, 30 k-points, bands at 2 k-points): 93 s on 16 vCPUs (Intel Xeon).", "Our DFT code, r²SCAN single point with band energies (24 atoms, 64 k-points, bands at 4 k-points): 21 s on 4 vCPUs (Intel Xeon).", "Our DFT code, r²SCAN DFPT Γ-point phonons, permittivity and Born charges with their ground state (24 atoms, 36 k-points, further k-points of its own for the field's response): 65 s on 16 vCPUs (AMD EPYC).", "pydefect, finite-size charge corrections, 19 runs: 2 to 5 s each on 4 vCPUs (AMD EPYC), summing to 62 s.", "Its runs, timed or not, include those on the perfect crystal, and any on an element, but not those behind its hull of competing phases."]}}